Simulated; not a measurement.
{"formula": "Mg8Rh2Ag", "space_group": "Cmmm", "property": "plasma frequency and Fermi velocity", "method": {"name": "r²SCAN", "program": "The DFT code and BoltzTraP2 26.3.1", "known_error": "In our tests on 28 metals, its plasma frequencies missed the measured ones by 13% in the median and were mostly too high, most of all in the magnets Fe and FeSn, at 1.7 and 2.6 times the measured."}, "notes": ["BoltzTraP2 interpolated the bands from 3168 irreducible k-points. The sums over the Fermi surface are at 300 K, without spin–orbit coupling. The plasma frequency is Drude's, unscreened. All electrons are taken to have one mean free path λ, which isn't calculated. Correlations that make electrons heavier are left out."], "structure": {"cell": {"a": 8.401, "b": 11.015, "c": 4.483}, "sites": [["Mg", "4g", 0.3366, 0, 0], ["Mg", "4i", 0, 0.2583, 0], ["Mg", "8q", 0.1754, 0.1356, 0.5], ["Rh", "4j", 0, 0.3797, 0.5], ["Ag", "2a", 0, 0, 0]], "relaxed_in": "r²SCAN", "starting_structure": "a calculated one from the Alexandria database"}, "values": {"plasma_frequency_eV": 4.61, "rms_fermi_velocity_1e5_m_per_s": 5.86, "resistivity_times_mean_free_path_1e-16_ohm_m2": 14.4, "lowest_plasma_frequency_eV": 3.9, "highest_plasma_frequency_eV": 5.66, "resistivity_times_mean_free_path_along_best_axis_1e-16_ohm_m2": 9.7, "resistivity_times_mean_free_path_along_worst_axis_1e-16_ohm_m2": 19.8}, "ground_state": {"method": "r²SCAN", "program": "dft", "energy_above_hull_meV_per_atom": 67, "magnetic_order": "none"}, "notes_on_the_results": {"notes": ["The plasma frequency is 5.66 eV along c, 4.06 along a and 3.90 along b, with a root mean square of 4.61. On their own k-mesh, these sums have 0.45 states per eV and atom at the Fermi level.", "The resistivity times λ is 9.70 × 10⁻¹⁶ Ω m² along c, 18.1 along a and 19.8 along b, with a harmonic mean of 14.4."]}, "run_times": {"this_property": ["r²SCAN single point with band energies, 10 runs (11 atoms, 224 k-points): from 5 s (bands at 64 k-points) to 55 s (bands at 1,584 k-points) on 16 vCPUs, summing to 3.1 min.", "BoltzTraP2, band interpolation and Boltzmann transport, 4 runs (11 atoms): from 5 s (7 bands, 64 irreducible k-points) to 10 s (7 bands, 1,160 irreducible k-points) on 4 vCPUs (AMD EPYC), summing to 28 s.", "BoltzTraP2, band interpolation and Boltzmann transport (11 atoms, 7 bands, 3,168 irreducible k-points): 36 s on 32 vCPUs (AMD EPYC).", "Together these used 71 vCPU-minutes."]}}